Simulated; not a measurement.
{"formula": "MgZnSeS", "space_group": "P3m1", "property": "large polarons", "method": {"name": "r²SCAN, by Fröhlich's model and Feynman's solution of it, from the band masses, the Born charges and the vibrations at Γ", "program": "dft", "known_error": "In our tests on six simple semiconductors and halides, the electrons' coupling lay within 20% of the value that follows from measurements in five (listed by Devreese, arXiv:cond-mat/0004497) and was half of it in CuCl (whose measured phonon we took from memory), and holes, edges of d or f bands and compounds of Pb, Bi or Po weren't tested."}, "notes": ["Spin–orbit coupling is left out. Where an edge is made of the levels of Se, other than s levels, it can change that carrier's mass severalfold, and the other values change with the mass.", "Masses are in electron masses, at the polar phonons' energy from each band edge, and α is the Fröhlich coupling. The model leaves out short-range forces, which can trap a carrier whatever its α.", "The remaining notes are on the crystal's structure and ground state.", "The gap in r²SCAN is typically 20 to 30% too narrow, by our tests."], "structure": {"cell": {"a": 3.995, "c": 6.586}, "sites": [["Mg", "1a", 0, 0, 0], ["Zn", "1b", "1/3", "2/3", 0.4793], ["Se", "1b", "1/3", "2/3", 0.8512], ["S", "1a", 0, 0, 0.3727]], "relaxed_in": "r²SCAN", "starting_structure": "a calculated one from the Open Quantum Materials Database"}, "values": {"electron_frohlich_coupling": 0.687, "electron_polaron_binding_meV": 27, "electron_polaron_mass_m_e": 0.23, "hole_frohlich_coupling": 1.71, "hole_polaron_binding_meV": 69, "hole_polaron_mass_m_e": 2.2, "mean_longitudinal_polar_phonon_meV": 40}, "ground_state": {"method": "r²SCAN", "program": "dft", "energy_above_hull_meV_per_atom": 86, "magnetic_order": "none"}, "notes_on_the_results": {"notes": ["ε∞ is 4.88 and ε₀ is 8.06, and 1/ε∞ − 1/ε₀, as a mean over directions, is 0.0810. The longitudinal polar modes that screen most lie between 30 and 48 meV.", "Electrons, at Γ: the conductivity mass is 0.21, and α uses ⟨√m⟩² = 0.21. Summed over the polar modes, α is 0.69, and with a mean phonon of 40 meV the length √(ħ/2mω) is 21.6 Å. The polaron is bound by 27.4 meV, and its mass is 0.23.", "Holes, at Γ: the conductivity mass is 1.5, and α uses ⟨√m⟩² = 1.3, over 2 bands. Summed over the polar modes, α is 1.71, and with a mean phonon of 40 meV the length √(ħ/2mω) is 8.6 Å. The polaron is bound by 69.3 meV, and its mass is 2.2. With the band's anisotropy, the coupling is taken to add to the polaron's mass as α = 2.05 would in a round band. The bands' mixing, which is left out, would make the polaron heavier. By direction and band, the masses run from about 0.23 to 3.4 or more, so one mass stands for them only roughly."]}, "run_times": {"this_property": ["r²SCAN DFPT Γ-point phonons, permittivity and Born charges with their ground state (4 atoms, 196 k-points, further k-points of its own for the field's response): 20 s on 4 vCPUs (AMD EPYC).", "r²SCAN single point with band energies (4 atoms, 144 k-points, bands at 56 k-points): 8 s on 4 vCPUs (AMD EPYC).", "Together these used 1.9 vCPU-minutes."]}}